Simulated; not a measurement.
{"formula": "Lu2Hf2O7", "space_group": "C2/m", "property": "elastic stiffness", "method": {"name": "r²SCAN, from the stresses under strains of about 1% with the atoms relaxed, at 0 K", "program": "dft", "known_error": "In our tests of r²SCAN on semiconductors and insulators without moments, the bulk modulus was typically 6% from the measured one (167 crystals), and the shear modulus 4%, mostly too high (57)."}, "notes": ["The constants are the independent ones, in Voigt's notation, with x along a and y in the plane of a and b.", "The first three moduli are a polycrystal's, as Hill's means of Reuss's and Voigt's bounds, and they give the sound speeds and the Debye temperature. The hydrostatic bulk modulus is a single crystal's, in the limit of zero pressure. The minimum conductivity is Cahill's estimate of what vibrations alone would carry in the same solid fully disordered, at high temperature, and isn't the crystal's.", "An elastically stable crystal can still have unstable vibrations.", "The values leave out spin–orbit coupling.", "The remaining notes are on the crystal's structure and ground state.", "The gap in r²SCAN is typically 20 to 30% too narrow, by our tests.", "With spin–orbit coupling a gap in r²SCAN is usually too narrow, so it needn't be nearer the real one than the gap without."], "caution": "Some of these results are doubtful; see the notes after them.", "values": {"bulk_modulus_GPa": 119, "shear_modulus_GPa": 29.5, "young_modulus_GPa": 81.6, "poisson_ratio": 0.39, "elastically_stable": true, "elastic_constants_GPa": {"C11": 295, "C12": 105, "C13": 103, "C22": 133, "C23": 80.9, "C33": 182, "C44": 13.5, "C55": 52.7, "C66": 45.2, "C15": -17.4, "C25": 30.9, "C35": 2.0, "C46": 19.2}, "density_g_per_cm3": 7.92, "hydrostatic_bulk_modulus_GPa": 106, "bulk_modulus_bounds_GPa": [106, 132], "shear_modulus_bounds_GPa": [15.2, 43.7], "universal_anisotropy_index": 9.6, "bulk_over_shear_modulus": 4.03, "young_moduli_along_x_y_z_GPa": [169, 58.3, 123], "linear_compressibilities_along_x_y_z_per_TPa": [-0.37, 7.37, 2.48], "longitudinal_sound_speed_km_per_s": 4.47, "transverse_sound_speed_km_per_s": 1.93, "mean_sound_speed_km_per_s": 2.18, "debye_temperature_K": 260, "minimum_lattice_thermal_conductivity_W_per_m_K": 0.74}, "measured": ["Measured on Lu2Hf2O7 (disordered fluorite, Fm-3m): density 9.4 g/cm³ (approximate value).", "Measured on Lu2Hf2O7 (defect-fluorite, Fm-3m): density 9.95 g/cm³."], "structure": {"cell": {"a": 6.805, "b": 9.298, "c": 5.509, "beta": 100.06}, "sites": [["Lu", "4g", 0, 0.31, 0], ["Hf", "4i", 0.2572, 0, 0.3985], ["O", "2c", 0, 0, 0.5], ["O", "4i", 0.4415, 0, 0.733], ["O", "8j", 0.2315, 0.1759, 0.1989]], "relaxed_in": "r²SCAN", "starting_structure": "a calculated one from the Alexandria database"}, "ground_state": {"method": "r²SCAN", "program": "dft", "energy_above_hull_meV_per_atom": 129, "magnetic_order": "none"}, "notes_on_the_results": {"notes": ["The crystal is so anisotropic that its polycrystal's shear modulus, and what follows from that, is only a rough guide.", "The remaining notes are on the crystal's structure and ground state.", "Another structure of this formula, one built by analogy in space group Fd-3m, lies 42 meV per atom below the crystal."]}, "run_times": {"this_property": ["r²SCAN relaxation in a fixed cell for the elastic constants, 9 runs (11 atoms, 120 k-points): from 20 s to 76 s (both of those: 5 steps) on 4 vCPUs, summing to 6.5 min."]}}